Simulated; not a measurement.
{"formula": "Ba2Pt4AuSn3", "space_group": "P-4m2", "property": "relaxed structure and formation energy", "method": {"name": "r²SCAN", "program": "our DFT code", "known_error": "On alloys and other crystals with few anions or none in our tests, it missed measured formation enthalpies by 0.05 eV per atom and volumes by 1.5% on average. Its competing phases and elements may have used any of our builds. Put on one zero, their energies agreed within 0.13 meV per atom in nine of ten, but about one magnetic run in fifty ended in another state."}, "notes": ["A learned potential took the relaxation's first steps, and DFT finished it. No distortion of lower symmetry was looked for, except any that an order of spins or orbitals brings, so the crystal may be unstable against one.", "The values with spin–orbit coupling rest on a further run, with no atom moved. All the others leave it out. In our tests on six compounds, our DFT code and VASP differed by 0.01 eV per atom on average in the coupling's effect on the formation energy.", "The hull is built from a list of measured and predicted phases of these elements, in the same method. Most of those were relaxed by a learned potential and then loosely by DFT, which in a few left the potential's cell as it was.", "In our tests the cohesive energies of 22 transition metals missed by 0.4 eV per atom on average, and a compound carries its elements' errors in proportion.", "The states at the Fermi level are averaged over about 0.1 eV.", "A label such as Pt1 counts that element's sites, in the structure's order.", "The formation energy is relative to bcc Ba, fcc Pt, fcc Au and grey Sn.", "Our list of phases has no other structure of this formula, so none was compared.", "r²SCAN puts grey tin, the reference for Sn, about 0.1 eV per atom too far below white tin, the metal (against the real difference in Mehl et al., arXiv:2010.07168). So a metal's formation energy can be about 0.1 eV too high for each Sn atom, as our fit to measured intermetallics also finds, with a wide scatter. That changes its energy above the hull only where elemental Sn is a competing phase."], "structure": {"cell": {"a": 4.754, "c": 10.607}, "sites": [["Ba", "2g", 0, 0.5, 0.2539], ["Pt", "1a", 0, 0, 0], ["Pt", "1b", 0.5, 0.5, 0], ["Pt", "2g", 0, 0.5, 0.6311], ["Au", "1c", 0.5, 0.5, 0.5], ["Sn", "1d", 0, 0, 0.5], ["Sn", "2g", 0, 0.5, 0.8815]], "relaxed_in": "r²SCAN", "before_relaxation": {"source": "a calculated one from the Alexandria database", "space_group": "P-4m2", "cell": {"a": 4.781, "c": 10.743}, "sites": [["Ba", "2g", 0, 0.5, 0.2532], ["Pt", "1a", 0, 0, 0], ["Pt", "1b", 0.5, 0.5, 0], ["Pt", "2g", 0, 0.5, 0.6325], ["Au", "1c", 0.5, 0.5, 0.5], ["Sn", "1d", 0, 0, 0.5], ["Sn", "2g", 0, 0.5, 0.8818]]}}, "values": {"formation_energy_eV_per_atom": -0.767, "energy_above_hull_meV_per_atom": 41, "cohesive_energy_eV_per_atom": 4.77, "band_gap_eV": 0.0, "states_at_fermi_level_per_eV_per_atom": 0.49, "unenhanced_sommerfeld_coefficient_mJ_per_K2_per_mol_of_atoms": 1.14, "density_g_per_cm3": 11.14, "volume_Å3_per_atom": 23.97, "magnetic_order": "none", "formation_energy_with_spin_orbit_eV_per_atom": -0.733, "band_gap_with_spin_orbit_eV": 0.0, "states_at_fermi_level_with_spin_orbit_per_eV_per_atom": 0.5, "dimensions_of_bonding": 3, "is_polar": false, "nearest_neighbours_Å": {"Pt–Sn": 2.66, "Pt–Au": 2.75, "Ba–Au": 3.53}, "neighbours": {"Ba": "2 Au at 3.53 Å, 6 Sn (2 at 3.53 and 4 at 3.66 Å) and 8 Pt (4 at 3.58 and 4 at 3.59 Å) [1 more Sn at 3.95 Å]", "Pt1 and Pt2": "4 Sn at 2.69 Å, 4 Pt at 3.36 Å and 4 Ba at 3.59 Å", "Pt3": "3 Sn (1 at 2.66 and 2 at 2.75 Å), 2 Au at 2.75 Å and 4 Ba at 3.58 Å", "Au": "4 Pt at 2.75 Å, 4 Sn at 3.36 Å and 4 Ba at 3.53 Å [distorted cuboctahedron]", "Sn1": "4 Pt at 2.75 Å, 4 Au at 3.36 Å and 4 Ba at 3.53 Å", "Sn2": "5 Pt (1 at 2.66 and 4 at 2.69 Å) and 4 Ba at 3.66 Å [1 more Ba at 3.95 Å]"}, "lowest_mixture_of_other_formulas": [{"formula": "BaPt2Sn2", "space_group": "P2_1/m", "share_of_atoms": 0.5, "formation_energy_eV_per_atom": -0.869, "structure_is_from": "OQMD"}, {"formula": "PtSn", "space_group": "P6_3/mmc", "share_of_atoms": 0.2, "formation_energy_eV_per_atom": -0.607, "structure_is_from": "the Materials Project"}, {"formula": "BaAu2", "space_group": "P6/mmm", "share_of_atoms": 0.15, "formation_energy_eV_per_atom": -0.816, "structure_is_from": "the Materials Project"}, {"formula": "BaPt2", "space_group": "Fd-3m", "share_of_atoms": 0.15, "formation_energy_eV_per_atom": -0.863, "structure_is_from": "the Materials Project"}], "energy_above_that_mixture_meV_per_atom": 41}, "notes_on_the_results": {"notes": ["No lower state came from starting with parallel or opposed spins."]}, "run_times": {"relaxation_and_ground_state": ["The learned potential PET-MAD, first guess at the structure, which DFT may not use (10 atoms): 15 s on 4 vCPUs (AMD EPYC).", "Our DFT code, r²SCAN single point, 10 runs: from 14 s (10 atoms, 128 k-points, light settings) to 47 s (20 atoms, 64 k-points, spin-polarised, light settings) on 4 vCPUs (AMD EPYC), summing to 3.9 min.", "Our DFT code, r²SCAN single point (20 atoms, 64 k-points, spin-polarised, light settings): 29 s on 16 vCPUs (AMD EPYC).", "Our DFT code, r²SCAN relaxation (10 atoms, 192 k-points, 6 steps): 16 s on 16 vCPUs (AMD EPYC).", "Our DFT code, r²SCAN single point with band energies (10 atoms, 192 k-points, bands at 121 k-points): 17 s on 16 vCPUs (AMD EPYC).", "Our DFT code, r²SCAN single point with density of states (10 atoms, 72 k-points, 576-point k-mesh for the density of states): 30 s on 4 vCPUs (AMD EPYC).", "Our DFT code, r²SCAN+SOC single point with density of states (10 atoms, 72 k-points, 576-point k-mesh for the density of states): 36 s on 16 vCPUs (AMD EPYC).", "Together these used 45 vCPU-minutes."]}}